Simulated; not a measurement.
{"material": "amorphous Ge₃₉Sb₁₉Te₂₂Se₂₀", "nominal_atomic_percent": {"Ge": 39.0, "Sb": 19.0, "Se": 20.0, "Te": 22.0}, "how_its_cells_were_made": "A learned potential (a NEP) cooled 6 melts of about 100 atoms (starting temperature 1200 K) at 0.7 K/ps, under 0.3 GPa, and another, PET-MAD, annealed them. VASP, in r²SCAN+rVV10 without spin, then relaxed each glass's atoms and volume at 0 K. The melts were cooled under a load, which was chosen to bring six trial glasses near their measured densities. So fast a quench leaves more disorder than a real glass has, and the composition may really crystallise or unmix.", "cell": "Number 1 of 6. One cell's values scatter about the glass's.", "atoms_in_the_cell": {"Ge": 37, "Sb": 18, "Se": 19, "Te": 21}, "structure": {"method": "A learned potential's quench, last relaxed in r²SCAN+rVV10 by our DFT code.", "cubic_cell_side_angstrom": 14.031, "positions_angstrom": {"Ge": [[1.26, 12.9, 5.91], [9.59, 10.56, 12.37], [3.32, 3.28, 4.82], [4.01, 10.31, 7.47], [10.44, 5.98, 13.25], [7.04, 12.49, 6.62], [11.74, 11.46, 11.53], [10.69, 2.28, 1.27], [7.72, 9.8, 4.01], [7.15, 13.57, 12.22], [11.12, 6.76, 2.92], [3.56, 1.72, 13.26], [5.38, 1.14, 2.74], [0.67, 9.33, 12.7], [5.42, 7.2, 10.48], [6.12, 5.79, 13.62], [13.76, 3.14, 3.35], [4.77, 13.64, 12.87], [12.37, 10.59, 6.64], [5.93, 6.63, 7.1], [12.4, 12.91, 13.43], [11.86, 7.92, 9.8], [9.91, 8.53, 4.33], [0.75, 13.3, 13.1], [5.36, 1.11, 9.48], [11.5, 1.31, 5.92], [7.62, 8.34, 9.69], [2.58, 7.67, 12.53], [0.76, 9.48, 6.05], [3.66, 0.07, 6.42], [7.85, 3.81, 5.7], [9.29, 8.26, 6.75], [4.89, 2.77, 0.99], [13.67, 3.38, 12.73], [8.44, 3.31, 1.6], [9.01, 13.44, 8.92], [12.85, 3.44, 5.7]], "Sb": [[13.99, 9.07, 2.26], [8.28, 13.54, 0.63], [10.62, 0.8, 13.11], [2.16, 5.32, 13.77], [5.76, 4.57, 11.06], [11.47, 2.66, 11.14], [2.02, 5.34, 7.81], [11.07, 0.41, 3.26], [7.78, 1.88, 3.74], [3.76, 9.83, 3.32], [4.4, 5.33, 1.58], [3.02, 3.69, 11.55], [11.97, 11.87, 1.77], [3.44, 11.91, 11.28], [9.38, 10.89, 0.97], [12.09, 4.84, 7.93], [13.65, 10.03, 10.36], [0.29, 3.83, 9.52]], "Se": [[6.99, 2.59, 13.81], [13.37, 7.18, 3.92], [1.66, 0.97, 0.48], [13.7, 0.73, 3.16], [11.06, 10.61, 4.61], [1.67, 11.21, 7.74], [1.51, 13.61, 10.86], [6.11, 8.9, 2.48], [1.67, 11.2, 13.96], [3.34, 0.85, 3.99], [11.2, 13.28, 10.06], [12.98, 8.23, 13.97], [13.07, 7.24, 7.68], [0.98, 11.18, 4.18], [2.43, 8.14, 1.76], [4.91, 12.68, 9.26], [4.71, 11.92, 5.64], [1.85, 4.12, 3.04], [7.76, 1.1, 10.47]], "Te": [[10.39, 10.0, 8.44], [2.89, 7.69, 9.82], [3.39, 8.18, 5.62], [5.36, 12.86, 1.33], [7.51, 11.34, 10.93], [6.24, 1.22, 6.86], [1.39, 2.56, 6.62], [4.63, 4.27, 8.2], [6.39, 5.76, 4.66], [8.01, 12.47, 4.05], [13.61, 5.79, 11.42], [9.31, 4.36, 11.49], [10.36, 4.69, 4.58], [12.86, 13.29, 7.06], [9.93, 1.93, 7.88], [8.59, 6.21, 8.26], [6.93, 9.42, 6.55], [12.49, 4.2, 1.13], [5.18, 8.35, 12.93], [8.87, 8.05, 12.14], [8.42, 5.96, 1.16]]}}, "density": {"method": "The volume that VASP's r²SCAN+rVV10 gave after the learned potential's quench.", "known_error": "It was about 4% under the measured density in 32 chalcogenide glasses and films.", "g_per_cm3": 5.45}, "thermal_conductivity": {"method": "Calculated by the harmonic theory of Allen and Feldman, in r²SCAN+rVV10 without spin, by our plane-wave PAW DFT code. That relaxed the cell's atoms again at its volume, to 0.003 eV/Å, and found its force constants by perturbation theory, at 300 eV and Γ. They were interpolated to 4×4×4 wavevectors. The long-ranged forces of the Born charges are left out in this cell, where the filled and empty levels at that k-point, which may be a defect's, lie within 0.5 eV, and the levels there are smeared by 0.05 eV. A mode's diffusivity sums its couplings to the others by the heat flux, and we gave that sum's delta function a Gaussian's standard deviation of 0.36 meV, which is four spacings of the lower half of the modes. The modes have Bose–Einstein statistics, and the structure is frozen at every temperature. Anharmonicity, the long free paths of sound waves, any electrons' heat and a film's interfaces are left out.", "known_error": "It usually reads low, and it failed its check on changes. For about 35 chalcogenide glasses and films at room temperature, it gave a median of about 0.75 of the measured value, and 0.6 to 1.15 for eight in ten. Most bulk selenides read about 0.7, as did Ge₂Sb₂Te₅, the best-measured film, while one laboratory's films and two Te-rich glasses mostly read high. It followed the changes among bulk Ge–Ga–Se glasses, but among like tellurides it did worse than assuming none. Other temperatures are unchecked, and many such glasses soften or crystallise below 600 K.", "at_300_k_w_per_m_k": 0.173, "along_x_y_and_z_at_300_k_w_per_m_k": [0.201, 0.162, 0.157], "by_temperature_w_per_m_k": {"100 K": 0.16, "150 K": 0.168, "200 K": 0.171, "250 K": 0.172, "300 K": 0.173, "400 K": 0.174, "500 K": 0.174, "600 K": 0.175}}, "run_times": ["r²SCAN+rVV10 relaxation, perturbation theory and Allen–Feldman sums in our DFT code (95 atoms): 898 s on 16 vCPUs (AMD EPYC)."]}